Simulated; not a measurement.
{"formula": "Pd9AuZn2", "space_group": "P4/mmm", "property": "Mössbauer parameters", "of": {"nucleus": "197Au"}, "method": {"name": "r²SCAN", "program": "dft", "known_error": "Those of linear gold(I) were 11 to 38% too small, and those of square-planar gold(III) up to 1.9 mm/s off, most of all where the measured one is near zero."}, "notes": ["Spin–orbit coupling is left out, which can move the gradients at and beside Au. In our tests it moved some heavy elements' by next to nothing, and Bi's in Bi₂Se₃ by over half."], "structure": {"cell": {"a": 3.925, "c": 11.561}, "sites": [["Pd", "1a", 0, 0, 0], ["Pd", "2e", 0, 0.5, 0.5], ["Pd", "2g", 0, 0, 0.3369], ["Pd", "4i", 0, 0.5, 0.1744], ["Au", "1c", 0.5, 0.5, 0], ["Zn", "2h", 0.5, 0.5, 0.3365]], "relaxed_in": "r²SCAN", "starting_structure": "a calculated one from the Alexandria database"}, "values": {"sites": {"Au": {"isomer_shift_mm_per_s": null, "quadrupole_splitting_mm_per_s": 0.14, "Vzz_1e21_V_per_m2": 1.3, "asymmetry": 0, "Vzz_axis": "along c"}}}, "ground_state": {"method": "r²SCAN", "program": "dft", "energy_above_hull_meV_per_atom": 18, "magnetic_order": "none"}, "notes_on_the_results": {"notes": ["The parameters are for atoms at rest. Velocities are for the γ ray of 77.3 keV. The splitting has the sign of eQVzz, for the ground level's tabulated quadrupole moment Q of +547 mb (Stone, IAEA, INDC(NDS)-0833, 2021).", "At Au the isomer shift comes out as +1.09 mm/s.", "At Au, a coarser mesh of k-points changes the quadrupole splitting by 0.02 mm/s.", "By Löwdin's projections in the DFT code, Au's d orbitals hold 9.70 electrons, and dxy + dx²−y² − (dxz + dyz)/2 − dz² is 0.00, with z along the axis of Vzz. These counts move charge from anions to cations, so they compare only between sites with like neighbours, and to about 0.03 electron. A positive imbalance makes Vzz more positive, but uneven p orbitals, which aren't counted, often outweigh it.", "The isomer shift is against a source in Pt, from the density at the nucleus by a straight line that is fitted to the measured shifts of 12 sites. It misses those by nearly a fifth of their range, so the shift isn't given as a value."]}, "run_times": {"this_property": ["r²SCAN single point with electric field gradients (12 atoms, 1,024 k-points): 79 s on 4 vCPUs (Intel Xeon).", "r²SCAN single point with electric field gradients on a coarser k-mesh as a check (12 atoms, 486 k-points): 34 s on 4 vCPUs (Intel Xeon).", "r²SCAN single point (12 atoms, 486 k-points): 32 s on 4 vCPUs (AMD EPYC).", "Together these used 9.7 vCPU-minutes."]}}